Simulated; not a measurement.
{"material": "Au on GaN(10-10)", "family": "contacts to nitride semiconductors", "design": {"semiconductor": "GaN", "face": "(10-10)", "contact": "Au"}, "name": "Au on GaN(10-10)", "semiconductor": "GaN", "semiconductor_face": "(10-10)", "contact": "Au", "contact_structure": "fcc", "contact_space_group": "Fm-3m", "spin": "none, so any magnetic order is left out", "terminating_element": null, "segregated_element": null, "method": "Periodic cells of alternating semiconductor and contact, each with two interfaces and its own orientation of the contact, which takes the strain. The learned potential PET-MAD chose each cell's endings and arrangement. Our DFT code then relaxed all but the semiconductor's middle in r²SCAN (PAW, 480 eV). A barrier joins r²SCAN's Fermi level to the bulk's HSE06 band edges through the electrostatic potential in that middle, with spin–orbit coupling in the valence edge. It and the interface energy are means of the cell's two interfaces. The interface energy is against the bulk semiconductor and the strained contact, whose strain energy is the learned potential's, at the chemical potentials given, which are in the middle of any range that is left free, and against the pure element for any added atoms. That with no reservoir has each cell at the potentials that favour it least, of those that the two crystals allow. A relaxation has settled once its forces are under 0.12 eV/Å and the next step promises under 0.03 eV, or once they are under 0.35 eV/Å and two steps have gained under 0.03 eV.", "check_against_measurements": {"summary": "This method failed its comparison with measurements on such contacts. Against published electron barriers of 13 contacts on GaN and AlN, it was 1.16 eV off (root mean square), though studies of n-type and p-type layers differ by more than that among themselves. Within one study, the difference between two contacts was 1.00 eV off, which is worse than the 0.42 eV of predicting none. AlGaN₂, BN, most compounds and interface energies are unchecked. That comparison came before the search was made to favour stoichiometric faces, and a rerun of most of its cases was still worse than predicting none. The calculated gaps of GaN and AlN are 3.15 and 5.61 eV, against a measured 3.43 (Liu et al., MRS Proceedings) and 6.02 (Physical Review B 82, 075208, 2010). So these values are this method's, and aren't known to be a real contact's.", "properties": {}}, "notes": ["every interface is clean and at 0 K; the search lets the outer 3 to 4 Å of each crystal mix, which for a reactive metal can take up most or all of the contact, as that may be only 11 Å thick", "the search is short and can miss the lowest arrangement, and the barriers have no image lowering or band bending", "the k-mesh is shifted to leave out the zone's centre, so states at a band's very edge aren't sampled; a negative barrier means that the Fermi level lies in the band, and its size is rough", "VASP supplied the band edges' small steps from the k-mesh to the true extrema, and the spin–orbit shift", "in choosing the cells, any more or less N than a stoichiometric face has was priced at whichever end of the semiconductor's range of chemical potentials favours it least"], "electron_barrier_eV": 1.39, "hole_barrier_eV": 1.76, "hse06_band_gap_eV": 3.15, "interface_energy_J_per_m2": 1.48, "interface_energy_with_no_reservoir_J_per_m2": 1.56, "values_are": "means over the cells", "cells_without_a_result": 0, "barrier_standard_error_eV": 0.16, "barrier_standard_error_is": "from the 0.27 eV by which such a contact's cells usually scatter", "chemical_potentials_against_the_elements_eV": {"Ga": -0.65, "N": -0.65, "Au": 0.0}, "cells": [{"contact_face": "(111)", "contact_strains_percent": [6.6, -6.3], "area_angstrom2": 66.2, "formula": "Au51Ga65N64", "electron_barrier_eV": 1.32, "hole_barrier_eV": 1.84, "interface_energy_J_per_m2": 1.44, "rough_electron_barriers_at_the_semiconductors_upper_and_lower_faces_from_the_field_in_its_middle_eV": [1.25, 1.38], "k_mesh": [4, 4, 1], "largest_force_eV_per_angstrom": 0.045, "relaxation_settled": true, "thickest_mixed_layer_angstrom": 0.0, "contact_atoms": 51, "contact_atoms_over_3.6_angstrom_from_the_semiconductors": 35, "structure_from_the_learned_potential": {"lattice_angstrom": [[6.377, 5.194, 0.0], [-6.377, 5.194, 0.0], [-0.335, 2.491, 36.754]], "species": ["Au", "Au", "Au", "Au", "Au", "Au", "Au", "Au", "Au", "Au", "Au", "Au", "Au", "Au", "Au", "Au", "Au", "Ga", "Ga", "N", "N", "Ga", "Ga", "N", "N", "Ga", "Ga", "N", "N", "N", "N", "Ga", "Ga", "Ga", "Ga", "Ga", "N", "Ga", "N", "N", "N", "N", "N", "N", "N", "Ga", "Ga", "Ga", "Ga", "Ga", "N", "Ga", "N", "Ga", "N", "Ga", "N", "Ga", "N", "Ga", "N", "Ga", "N", "Ga", "N", "Ga", "N", "Ga", "N", "Ga", "N", "Ga", "N", "Ga", "N", "Ga", "N", "Ga", "N", "Ga", "N", "Ga", "N", "Ga", "N", "Ga", "N", "Ga", "N", "Ga", "N", "Ga", "N", "Ga", "N", "Ga", "N", "Ga", "N", "Ga", "N", "Ga", "N", "Ga", "N", "Ga", "N", "Ga", "N", "Ga", "N", "Ga", "N", "Ga", "Ga", "Ga", "Ga", "N", "N", "N", "N", "N", "Ga", "Ga", "N", "Ga", "N", "N", "Ga", "Ga", "N", "N", "N", "Ga", "Ga", "Ga", "N", "N", "Ga", "N", "Ga", "N", "N", "Ga", "Ga", "Ga", "Au", "Au", "Au", "Au", "Au", "Au", "Au", "Au", "Au", "Au", "Au", "Au", "Au", "Au", "Au", "Au", "Au", "Au", "Au", "Au", "Au", "Au", "Au", "Au", "Au", "Au", "Au", "Au", "Au", "Au", "Au", "Au", "Au", "Au"], "cartesian_positions_angstrom": [[-0.975, 5.068, -14.882], [4.058, 5.419, -14.88], [-1.926, 7.746, -14.772], [1.292, 6.649, -14.737], [0.356, 9.311, -14.702], [-0.461, 2.242, -14.672], [-4.253, 6.21, -14.533], [-3.131, 3.379, -14.589], [1.795, 3.842, -14.414], [-2.533, 5.462, -12.486], [5.792, 5.471, -12.449], [0.231, 5.51, -12.362], [2.96, 5.716, -12.361], [1.504, 8.283, -12.294], [-1.48, 2.884, -12.203], [-1.664, 8.094, -12.153], [1.672, 2.035, -11.986], [1.594, 5.124, -10.15], [-1.575, 5.177, -10.075], [1.588, 8.506, -10.099], [1.593, 3.184, -10.083], [-4.783, 5.225, -10.066], [4.77, 5.181, -10.062], [-1.594, 3.255, -10.045], [-1.597, 8.456, -10.024], [3.167, 7.799, -9.242], [0.02, 7.799, -9.227], [3.162, 5.843, -9.203], [0.026, 5.844, -9.2], [-3.172, 5.846, -9.183], [-0.012, 0.657, -9.178], [-0.004, 2.601, -9.191], [-3.187, 7.791, -9.184], [3.181, 5.193, -7.346], [0.006, 5.193, -7.346], [-3.186, 5.178, -7.34], [-3.194, 3.227, -7.367], [-0.001, 10.373, -7.336], [0.004, 8.423, -7.358], [-0.001, 3.241, -7.343], [3.186, 3.24, -7.338], [4.78, 5.834, -6.44], [-1.593, 5.833, -6.44], [-4.782, 5.833, -6.438], [1.594, 5.836, -6.433], [-1.599, 2.599, -6.442], [-1.59, 7.792, -6.438], [1.596, 7.792, -6.438], [1.593, 2.599, -6.432], [1.594, 5.194, -4.595], [1.594, 3.238, -4.594], [-1.593, 5.194, -4.598], [-1.596, 3.237, -4.6], [4.782, 5.194, -4.597], [-1.593, 8.432, -4.598], [-4.782, 5.194, -4.596], [1.594, 8.432, -4.598], [0.0, 2.599, -3.682], [0.0, 0.642, -3.682], [-3.188, 2.599, -3.682], [3.188, 5.836, -3.682], [3.188, 2.599, -3.682], [-3.188, 5.836, -3.682], [0.0, 7.792, -3.682], [0.0, 5.836, -3.682], [3.188, 5.196, -1.841], [3.188, 3.239, -1.841], [0.0, 5.196, -1.841], [0.0, 3.239, -1.841], [0.0, 0.002, -1.841], [0.0, 8.433, -1.841], [-3.188, 5.196, -1.841], [-3.188, 3.239, -1.841], [1.594, 2.599, -0.92], [-4.783, 5.836, -0.92], [-1.594, 2.599, -0.92], [4.783, 5.836, -0.92], [-1.594, 7.792, -0.92], [-1.594, 5.836, -0.92], [1.594, 7.792, -0.92], [1.594, 5.836, -0.92], [4.783, 5.196, 0.92], [-1.594, 8.433, 0.92], [1.594, 5.196, 0.92], [1.594, 3.239, 0.92], [-4.783, 5.196, 0.92], [1.594, 8.433, 0.92], [-1.594, 5.196, 0.92], [-1.594, 3.239, 0.92], [3.188, 2.599, 1.841], [-3.188, 5.836, 1.841], [0.0, 2.599, 1.841], [0.0, 0.642, 1.841], [0.0, 7.792, 1.841], [0.0, 5.836, 1.841], [-3.188, 2.599, 1.841], [3.188, 5.836, 1.841], [0.0, 0.002, 3.682], [0.0, 8.433, 3.682], [3.188, 5.196, 3.682], [3.188, 3.239, 3.682], [-3.188, 5.196, 3.682], [-3.188, 3.239, 3.682], [0.0, 5.196, 3.682], [0.0, 3.239, 3.682], [-1.592, 7.792, 4.599], [-1.595, 5.836, 4.606], [1.596, 2.597, 4.591], [-4.781, 5.834, 4.602], [1.592, 7.795, 4.597], [1.591, 5.839, 4.594], [-1.594, 2.6, 4.591], [4.784, 5.837, 4.594], [1.584, 5.201, 6.426], [4.79, 5.2, 6.429], [-4.777, 5.201, 6.443], [-1.594, 5.202, 6.448], [-1.593, 3.244, 6.431], [1.597, 3.243, 6.43], [1.584, 8.438, 6.444], [-1.591, 8.437, 6.446], [3.183, 5.846, 7.319], [0.004, 2.594, 7.326], [3.186, 7.802, 7.329], [0.004, 0.638, 7.357], [-3.188, 7.783, 7.337], [0.001, 5.841, 7.372], [-3.186, 5.834, 7.377], [-0.004, 7.794, 7.366], [3.189, 5.189, 9.136], [0.005, 3.264, 9.164], [-3.19, 3.27, 9.173], [3.18, 3.249, 9.181], [-0.002, 5.205, 9.224], [0.016, 10.386, 9.214], [-3.185, 5.214, 9.251], [-0.007, 8.438, 9.244], [4.77, 5.859, 9.99], [-1.591, 2.591, 10.015], [1.62, 5.853, 10.06], [1.584, 2.584, 10.066], [-4.791, 5.856, 10.102], [-1.578, 5.852, 10.119], [1.614, 7.813, 10.095], [-1.619, 7.784, 10.12], [1.922, 5.528, 11.947], [4.655, 5.362, 12.086], [-4.923, 5.515, 12.29], [-1.548, 5.482, 12.306], [1.215, 3.198, 12.496], [-1.477, 2.81, 12.496], [-2.4, 8.023, 12.549], [2.05, 8.018, 12.55], [1.62, 5.936, 14.588], [-3.313, 5.457, 14.658], [0.211, 1.46, 14.668], [4.447, 4.928, 14.715], [-0.561, 4.288, 14.779], [-1.074, 7.096, 14.813], [0.806, 9.082, 14.764], [-2.755, 2.589, 14.964], [2.438, 3.067, 15.002], [-2.22, 4.218, 17.266], [-0.04, 5.893, 17.202], [-2.868, 7.046, 17.284], [0.624, 3.063, 17.216], [1.973, 7.714, 17.195], [-0.797, 8.829, 17.157], [2.728, 4.843, 17.198], [-5.038, 5.405, 17.193], [-1.456, 1.299, 17.175], [-1.774, 5.858, 19.622], [0.4, 7.553, 19.602], [3.822, 3.566, 19.568], [1.03, 4.707, 19.712], [-3.884, 4.14, 19.623], [6.029, 5.194, 19.58], [3.167, 6.42, 19.535], [1.743, 1.808, 19.7], [-1.009, 2.9, 19.611]]}, "structure_relaxed_in_r2scan": {"lattice_angstrom": [[6.377, 5.194, 0.0], [-6.377, 5.194, 0.0], [-0.421, 2.6, 36.611]], "species": ["Au", "Au", "Au", "Au", "Au", "Au", "Au", "Au", "Au", "Au", "Au", "Au", "Au", "Au", "Au", "Au", "Au", "Ga", "Ga", "N", "N", "Ga", "Ga", "N", "N", "Ga", "Ga", "N", "N", "N", "N", "Ga", "Ga", "Ga", "Ga", "Ga", "N", "Ga", "N", "N", "N", "N", "N", "N", "N", "Ga", "Ga", "Ga", "Ga", "Ga", "N", "Ga", "N", "Ga", "N", "Ga", "N", "Ga", "N", "Ga", "N", "Ga", "N", "Ga", "N", "Ga", "N", "Ga", "N", "Ga", "N", "Ga", "N", "Ga", "N", "Ga", "N", "Ga", "N", "Ga", "N", "Ga", "N", "Ga", "N", "Ga", "N", "Ga", "N", "Ga", "N", "Ga", "N", "Ga", "N", "Ga", "N", "Ga", "N", "Ga", "N", "Ga", "N", "Ga", "N", "Ga", "N", "Ga", "N", "Ga", "N", "Ga", "N", "Ga", "Ga", "Ga", "Ga", "N", "N", "N", "N", "N", "Ga", "Ga", "N", "Ga", "N", "N", "Ga", "Ga", "N", "N", "N", "Ga", "Ga", "Ga", "N", "N", "Ga", "N", "Ga", "N", "N", "Ga", "Ga", "Ga", "Au", "Au", "Au", "Au", "Au", "Au", "Au", "Au", "Au", "Au", "Au", "Au", "Au", "Au", "Au", "Au", "Au", "Au", "Au", "Au", "Au", "Au", "Au", "Au", "Au", "Au", "Au", "Au", "Au", "Au", "Au", "Au", "Au", "Au"], "cartesian_positions_angstrom": [[-0.926, 5.126, -14.914], [4.149, 5.326, -14.876], [-2.066, 7.677, -14.779], [1.461, 6.584, -14.687], [0.314, 9.113, -14.629], [-0.534, 2.317, -14.621], [-4.444, 6.15, -14.396], [-3.139, 3.501, -14.48], [1.82, 3.798, -14.296], [-2.464, 5.542, -12.518], [5.845, 5.512, -12.469], [0.278, 5.445, -12.376], [3.028, 5.694, -12.361], [1.476, 8.234, -12.24], [-1.552, 2.904, -12.153], [-1.707, 8.162, -12.168], [1.676, 2.025, -11.904], [1.594, 5.132, -10.15], [-1.577, 5.186, -10.083], [1.589, 8.53, -10.072], [1.596, 3.213, -10.036], [-4.785, 5.244, -10.082], [4.775, 5.192, -10.074], [-1.592, 3.276, -10.01], [-1.6, 8.48, -10.014], [3.163, 7.816, -9.233], [0.016, 7.817, -9.23], [3.165, 5.858, -9.211], [0.022, 5.86, -9.205], [-3.172, 5.859, -9.186], [-0.012, 0.67, -9.178], [-0.003, 2.614, -9.178], [-3.181, 7.806, -9.177], [3.183, 5.197, -7.351], [0.004, 5.2, -7.35], [-3.186, 5.184, -7.345], [-3.194, 3.236, -7.356], [-0.002, 10.378, -7.34], [0.002, 8.43, -7.353], [-0.002, 3.25, -7.328], [3.189, 3.249, -7.327], [4.779, 5.84, -6.44], [-1.593, 5.839, -6.439], [-4.782, 5.838, -6.439], [1.594, 5.841, -6.437], [-1.6, 2.603, -6.438], [-1.59, 7.796, -6.436], [1.593, 7.796, -6.439], [1.593, 2.603, -6.43], [1.594, 5.194, -4.596], [1.594, 3.24, -4.591], [-1.594, 5.194, -4.598], [-1.596, 3.24, -4.596], [4.782, 5.194, -4.598], [-1.593, 8.434, -4.594], [-4.782, 5.194, -4.597], [1.594, 8.434, -4.596], [0.0, 2.599, -3.682], [0.0, 0.642, -3.682], [-3.188, 2.599, -3.682], [3.188, 5.836, -3.682], [3.188, 2.599, -3.682], [-3.188, 5.836, -3.682], [0.0, 7.792, -3.682], [0.0, 5.836, -3.682], [3.188, 5.196, -1.841], [3.188, 3.239, -1.841], [0.0, 5.196, -1.841], [0.0, 3.239, -1.841], [0.0, 0.002, -1.841], [0.0, 8.433, -1.841], [-3.188, 5.196, -1.841], [-3.188, 3.239, -1.841], [1.594, 2.599, -0.92], [-4.783, 5.836, -0.92], [-1.594, 2.599, -0.92], [4.783, 5.836, -0.92], [-1.594, 7.792, -0.92], [-1.594, 5.836, -0.92], [1.594, 7.792, -0.92], [1.594, 5.836, -0.92], [4.783, 5.196, 0.92], [-1.594, 8.433, 0.92], [1.594, 5.196, 0.92], [1.594, 3.239, 0.92], [-4.783, 5.196, 0.92], [1.594, 8.433, 0.92], [-1.594, 5.196, 0.92], [-1.594, 3.239, 0.92], [3.188, 2.599, 1.841], [-3.188, 5.836, 1.841], [0.0, 2.599, 1.841], [0.0, 0.642, 1.841], [0.0, 7.792, 1.841], [0.0, 5.836, 1.841], [-3.188, 2.599, 1.841], [3.188, 5.836, 1.841], [0.0, 0.002, 3.682], [0.0, 8.433, 3.682], [3.188, 5.196, 3.682], [3.188, 3.239, 3.682], [-3.188, 5.196, 3.682], [-3.188, 3.239, 3.682], [0.0, 5.196, 3.682], [0.0, 3.239, 3.682], [-1.592, 7.79, 4.601], [-1.594, 5.835, 4.606], [1.595, 2.594, 4.593], [-4.78, 5.833, 4.601], [1.592, 7.792, 4.6], [1.591, 5.838, 4.593], [-1.594, 2.598, 4.594], [4.785, 5.836, 4.594], [1.586, 5.193, 6.425], [4.792, 5.192, 6.429], [-4.774, 5.192, 6.443], [-1.594, 5.195, 6.45], [-1.593, 3.237, 6.437], [1.598, 3.236, 6.434], [1.586, 8.43, 6.449], [-1.59, 8.428, 6.451], [3.185, 5.839, 7.311], [0.004, 2.584, 7.334], [3.186, 7.792, 7.342], [0.008, 0.632, 7.347], [-3.188, 7.771, 7.347], [0.005, 5.833, 7.364], [-3.185, 5.825, 7.375], [-0.002, 7.782, 7.376], [3.197, 5.177, 9.129], [0.004, 3.249, 9.173], [-3.19, 3.259, 9.191], [3.18, 3.236, 9.191], [0.004, 5.191, 9.218], [0.021, 10.383, 9.209], [-3.183, 5.206, 9.258], [-0.004, 8.432, 9.252], [4.775, 5.859, 9.956], [-1.589, 2.574, 10.035], [1.627, 5.842, 10.044], [1.583, 2.571, 10.082], [-4.789, 5.854, 10.091], [-1.569, 5.854, 10.084], [1.612, 7.798, 10.115], [-1.617, 7.774, 10.135], [1.936, 5.51, 11.931], [4.676, 5.409, 12.068], [-4.988, 5.487, 12.275], [-1.53, 5.525, 12.269], [1.214, 3.188, 12.501], [-1.529, 2.862, 12.512], [-2.327, 8.072, 12.571], [1.946, 7.982, 12.591], [1.65, 5.817, 14.532], [-3.241, 5.463, 14.556], [0.166, 1.545, 14.616], [4.424, 4.966, 14.686], [-0.608, 4.286, 14.807], [-0.945, 7.078, 14.791], [0.794, 9.234, 14.755], [-2.821, 2.59, 14.976], [2.5, 2.997, 14.993], [-2.228, 4.169, 17.257], [-0.031, 5.847, 17.228], [-2.812, 6.982, 17.209], [0.672, 3.053, 17.155], [1.845, 7.804, 17.1], [-0.847, 8.872, 17.079], [2.707, 4.915, 17.086], [-5.048, 5.449, 17.225], [-1.419, 1.31, 17.128], [-1.805, 5.93, 19.548], [0.428, 7.569, 19.553], [3.731, 3.621, 19.409], [1.02, 4.739, 19.692], [-3.863, 4.168, 19.565], [5.997, 5.149, 19.539], [3.138, 6.491, 19.363], [1.691, 1.85, 19.687], [-0.976, 2.894, 19.547]]}}, {"contact_face": "(311)", "contact_strains_percent": [-2.2, -3.9], "area_angstrom2": 66.2, "formula": "Au48Ga65N64", "electron_barrier_eV": 1.42, "hole_barrier_eV": 1.73, "interface_energy_J_per_m2": 1.6, "k_mesh": [4, 4, 1], "largest_force_eV_per_angstrom": 0.113, "relaxation_settled": true, "thickest_mixed_layer_angstrom": 0.0, "contact_atoms": 48, "contact_atoms_over_3.6_angstrom_from_the_semiconductors": 31, "structure_from_the_learned_potential": {"lattice_angstrom": [[-6.377, 0.0, 0.0], [-3.188, -10.388, 0.0], [-0.54, 4.937, 35.981]], "species": ["Au", "Au", "Au", "Au", "Au", "Au", "Au", "Au", "Au", "Au", "Au", "Au", "Au", "Ga", "Ga", "N", "Ga", "N", "Ga", "N", "N", "N", "N", "Ga", "Ga", "Ga", "N", "N", "Ga", "Ga", "Ga", "Ga", "Ga", "N", "N", "N", "N", "N", "N", "N", "N", "Ga", "Ga", "Ga", "Ga", "Ga", "N", "Ga", "N", "Ga", "N", "Ga", "N", "Ga", "N", "Ga", "N", "Ga", "N", "Ga", "N", "Ga", "N", "Ga", "N", "Ga", "N", "Ga", "N", "Ga", "N", "Ga", "N", "Ga", "N", "Ga", "N", "Ga", "N", "Ga", "N", "Ga", "N", "Ga", "N", "Ga", "N", "Ga", "N", "Ga", "N", "Ga", "N", "Ga", "N", "Ga", "N", "Ga", "N", "Ga", "N", "Ga", "N", "Ga", "N", "Ga", "N", "Ga", "N", "Ga", "Ga", "Ga", "Ga", "N", "N", "N", "N", "N", "N", "N", "Ga", "N", "Ga", "Ga", "Ga", "N", "Ga", "Ga", "Ga", "N", "N", "Ga", "N", "N", "N", "Ga", "N", "N", "Ga", "Ga", "Ga", "Ga", "Au", "Au", "Au", "Au", "Au", "Au", "Au", "Au", "Au", "Au", "Au", "Au", "Au", "Au", "Au", "Au", "Au", "Au", "Au", "Au", "Au", "Au", "Au", "Au", "Au", "Au", "Au", "Au", "Au", "Au", "Au", "Au", "Au", "Au", "Au"], "cartesian_positions_angstrom": [[-5.368, -0.87, -14.438], [-3.385, -2.824, -14.422], [-6.004, -6.951, -14.423], [-4.025, -9.075, -14.413], [-1.484, -4.765, -14.182], [-3.53, -6.334, -13.204], [-2.719, -0.27, -13.035], [-5.616, -4.684, -12.51], [-8.404, -9.478, -12.395], [-7.39, -6.954, -12.121], [-4.535, -2.22, -12.096], [-1.594, -3.108, -11.994], [-4.784, -8.436, -11.872], [-1.62, -0.017, -10.162], [-4.805, -5.239, -10.162], [-1.594, -1.961, -10.122], [-4.801, -0.001, -10.046], [-4.778, -7.173, -10.056], [-7.964, -5.17, -10.024], [-7.954, -7.084, -10.0], [-4.789, -1.91, -9.989], [-3.223, -4.544, -9.24], [-3.223, -9.75, -9.194], [-3.186, -2.588, -9.203], [-6.386, -2.586, -9.204], [-3.182, -7.796, -9.208], [-6.381, -9.747, -9.194], [-6.357, -4.539, -9.185], [-6.366, -7.794, -9.169], [-3.198, -5.205, -7.359], [-6.388, -0.012, -7.34], [-3.188, -0.012, -7.341], [-6.371, -5.204, -7.336], [-3.183, -7.156, -7.351], [-3.182, -1.966, -7.347], [-6.385, -1.962, -7.345], [-6.371, -7.154, -7.326], [-1.601, -4.559, -6.448], [-7.976, -9.751, -6.44], [-4.779, -4.553, -6.438], [-4.787, -9.748, -6.432], [-4.783, -2.595, -6.438], [-1.594, -2.602, -6.43], [-7.971, -7.793, -6.429], [-4.775, -7.793, -6.428], [-1.596, -5.194, -4.596], [-7.972, -7.149, -4.593], [-4.781, -5.193, -4.593], [-4.781, -7.148, -4.593], [-7.971, -10.389, -4.594], [-4.783, -1.956, -4.598], [-4.783, -10.39, -4.591], [-1.595, -1.957, -4.594], [-3.188, -7.789, -3.682], [-3.188, -9.746, -3.682], [-6.377, -7.789, -3.682], [-6.377, -9.746, -3.682], [-6.377, -2.595, -3.682], [-6.377, -4.552, -3.682], [-3.188, -2.595, -3.682], [-3.188, -4.552, -3.682], [-6.377, -5.192, -1.841], [-6.377, -7.148, -1.841], [-3.188, -5.192, -1.841], [-3.188, -7.148, -1.841], [-6.377, -10.386, -1.841], [-3.188, -1.955, -1.841], [-3.188, -10.386, -1.841], [-6.377, -1.955, -1.841], [-7.971, -7.789, -0.92], [-7.971, -9.746, -0.92], [-4.783, -7.789, -0.92], [-4.783, -9.746, -0.92], [-4.783, -2.595, -0.92], [-4.783, -4.552, -0.92], [-1.594, -2.595, -0.92], [-1.594, -4.552, -0.92], [-4.783, -5.192, 0.92], [-4.783, -7.148, 0.92], [-1.594, -5.192, 0.92], [-7.971, -7.148, 0.92], [-4.783, -10.386, 0.92], [-1.594, -1.955, 0.92], [-7.971, -10.386, 0.92], [-4.783, -1.955, 0.92], [-6.377, -7.789, 1.841], [-6.377, -9.746, 1.841], [-3.188, -7.789, 1.841], [-3.188, -9.746, 1.841], [-3.188, -2.595, 1.841], [-3.188, -4.552, 1.841], [-6.377, -2.595, 1.841], [-6.377, -4.552, 1.841], [-3.188, -5.192, 3.682], [-3.188, -7.148, 3.682], [-6.377, -5.192, 3.682], [-6.377, -7.148, 3.682], [-3.188, -10.386, 3.682], [-6.377, -1.955, 3.682], [-6.377, -10.386, 3.682], [-3.188, -1.955, 3.682], [-4.786, -7.792, 4.59], [-4.782, -9.746, 4.597], [-7.967, -7.789, 4.595], [-7.972, -9.743, 4.596], [-1.593, -2.594, 4.596], [-1.595, -4.551, 4.596], [-4.782, -2.592, 4.593], [-4.784, -4.548, 4.59], [-4.784, -5.188, 6.42], [-7.975, -5.19, 6.431], [-1.589, 0.002, 6.436], [-4.783, 0.007, 6.435], [-4.792, -7.144, 6.433], [-4.778, -1.95, 6.437], [-1.589, -1.954, 6.445], [-7.962, -7.147, 6.446], [-6.374, -9.743, 7.341], [-3.196, -4.544, 7.339], [-6.377, -4.55, 7.338], [-3.196, -7.804, 7.314], [-3.188, -9.753, 7.359], [-3.188, -2.593, 7.347], [-6.365, -2.589, 7.353], [-6.368, -7.793, 7.367], [-3.215, -7.123, 9.14], [-6.353, -5.183, 9.168], [-3.227, -5.179, 9.175], [-3.188, 0.014, 9.188], [-3.184, -1.95, 9.207], [-6.346, -1.944, 9.213], [-6.374, 0.007, 9.231], [-6.357, -7.135, 9.27], [-7.961, -9.693, 10.025], [-1.606, -4.528, 10.021], [-8.015, -7.801, 10.024], [-4.789, -9.744, 10.082], [-4.795, -4.532, 10.079], [-1.57, -2.56, 10.111], [-4.737, -7.824, 10.162], [-4.765, -2.609, 10.154], [-7.854, -5.144, 11.813], [-1.97, -0.625, 11.921], [-5.114, -5.207, 12.187], [-7.639, -9.543, 12.229], [-3.098, -7.216, 12.242], [-6.843, -2.864, 12.629], [-4.237, -2.018, 12.654], [-5.107, -8.658, 13.529], [-7.047, -6.68, 13.65], [-2.825, -4.226, 13.718], [-6.365, -0.346, 13.844], [-7.05, -10.209, 14.892], [-4.57, -6.094, 14.859], [-2.052, -1.885, 14.966], [-2.637, -8.18, 15.0], [-6.472, -4.036, 15.095], [-5.828, -1.54, 16.355], [-2.078, -5.694, 16.304], [-4.577, -9.824, 16.322], [-3.944, -3.597, 16.297], [-6.488, -7.731, 16.299], [-8.422, -9.43, 17.64], [-1.424, -3.209, 17.657], [-3.971, -7.341, 17.609], [-3.308, -1.11, 17.583], [-5.872, -5.272, 17.64], [-7.808, -6.965, 18.944], [-0.809, -0.734, 18.981], [-3.333, -4.876, 19.006], [-5.867, -9.02, 18.957], [-5.23, -2.794, 18.972], [-7.174, -4.491, 20.301], [-3.363, -8.712, 20.336], [-2.683, -2.397, 20.365], [-5.244, -6.585, 20.289], [-4.58, -0.31, 20.207]]}, "structure_relaxed_in_r2scan": {"lattice_angstrom": [[-6.377, 0.0, 0.0], [-3.188, -10.388, 0.0], [-0.521, 4.946, 35.933]], "species": ["Au", "Au", "Au", "Au", "Au", "Au", "Au", "Au", "Au", "Au", "Au", "Au", "Au", "Ga", "Ga", "N", "Ga", "N", "Ga", "N", "N", "N", "N", "Ga", "Ga", "Ga", "N", "N", "Ga", "Ga", "Ga", "Ga", "Ga", "N", "N", "N", "N", "N", "N", "N", "N", "Ga", "Ga", "Ga", "Ga", "Ga", "N", "Ga", "N", "Ga", "N", "Ga", "N", "Ga", "N", "Ga", "N", "Ga", "N", "Ga", "N", "Ga", "N", "Ga", "N", "Ga", "N", "Ga", "N", "Ga", "N", "Ga", "N", "Ga", "N", "Ga", "N", "Ga", "N", "Ga", "N", "Ga", "N", "Ga", "N", "Ga", "N", "Ga", "N", "Ga", "N", "Ga", "N", "Ga", "N", "Ga", "N", "Ga", "N", "Ga", "N", "Ga", "N", "Ga", "N", "Ga", "N", "Ga", "N", "Ga", "Ga", "Ga", "Ga", "N", "N", "N", "N", "N", "N", "N", "Ga", "N", "Ga", "Ga", "Ga", "N", "Ga", "Ga", "Ga", "N", "N", "Ga", "N", "N", "N", "Ga", "N", "N", "Ga", "Ga", "Ga", "Ga", "Au", "Au", "Au", "Au", "Au", "Au", "Au", "Au", "Au", "Au", "Au", "Au", "Au", "Au", "Au", "Au", "Au", "Au", "Au", "Au", "Au", "Au", "Au", "Au", "Au", "Au", "Au", "Au", "Au", "Au", "Au", "Au", "Au", "Au", "Au"], "cartesian_positions_angstrom": [[-5.371, -0.877, -14.48], [-3.414, -2.858, -14.36], [-6.023, -6.959, -14.404], [-4.01, -9.078, -14.387], [-1.467, -4.763, -14.135], [-3.542, -6.361, -13.222], [-2.638, -0.334, -13.004], [-5.545, -4.64, -12.519], [-8.321, -9.471, -12.396], [-7.428, -6.881, -12.104], [-4.733, -2.054, -12.107], [-1.573, -3.084, -11.999], [-4.781, -8.446, -11.868], [-1.616, -0.016, -10.173], [-4.804, -5.241, -10.186], [-1.593, -1.953, -10.113], [-4.797, 0.008, -10.04], [-4.778, -7.168, -10.056], [-7.958, -5.163, -10.031], [-7.949, -7.07, -9.971], [-4.792, -1.894, -9.964], [-3.223, -4.539, -9.246], [-3.221, -9.74, -9.194], [-3.188, -2.583, -9.218], [-6.385, -2.584, -9.201], [-3.183, -7.784, -9.215], [-6.376, -9.74, -9.191], [-6.352, -4.533, -9.183], [-6.362, -7.786, -9.174], [-3.199, -5.203, -7.373], [-6.388, -0.009, -7.349], [-3.188, -0.013, -7.35], [-6.37, -5.202, -7.346], [-3.185, -7.152, -7.345], [-3.182, -1.964, -7.347], [-6.386, -1.958, -7.337], [-6.369, -7.151, -7.32], [-1.602, -4.558, -6.45], [-7.975, -9.749, -6.441], [-4.778, -4.552, -6.439], [-4.787, -9.748, -6.433], [-4.783, -2.594, -6.443], [-1.597, -2.601, -6.433], [-7.97, -7.789, -6.435], [-4.775, -7.791, -6.431], [-1.596, -5.195, -4.604], [-7.971, -7.15, -4.592], [-4.781, -5.194, -4.599], [-4.781, -7.148, -4.59], [-7.972, -10.389, -4.6], [-4.782, -1.956, -4.597], [-4.783, -10.39, -4.597], [-1.595, -1.958, -4.592], [-3.188, -7.789, -3.682], [-3.188, -9.746, -3.682], [-6.377, -7.789, -3.682], [-6.377, -9.746, -3.682], [-6.377, -2.595, -3.682], [-6.377, -4.552, -3.682], [-3.188, -2.595, -3.682], [-3.188, -4.552, -3.682], [-6.377, -5.192, -1.841], [-6.377, -7.148, -1.841], [-3.188, -5.192, -1.841], [-3.188, -7.148, -1.841], [-6.377, -10.386, -1.841], [-3.188, -1.955, -1.841], [-3.188, -10.386, -1.841], [-6.377, -1.955, -1.841], [-7.971, -7.789, -0.92], [-7.971, -9.746, -0.92], [-4.783, -7.789, -0.92], [-4.783, -9.746, -0.92], [-4.783, -2.595, -0.92], [-4.783, -4.552, -0.92], [-1.594, -2.595, -0.92], [-1.594, -4.552, -0.92], [-4.783, -5.192, 0.92], [-4.783, -7.148, 0.92], [-1.594, -5.192, 0.92], [-7.971, -7.148, 0.92], [-4.783, -10.386, 0.92], [-1.594, -1.955, 0.92], [-7.971, -10.386, 0.92], [-4.783, -1.955, 0.92], [-6.377, -7.789, 1.841], [-6.377, -9.746, 1.841], [-3.188, -7.789, 1.841], [-3.188, -9.746, 1.841], [-3.188, -2.595, 1.841], [-3.188, -4.552, 1.841], [-6.377, -2.595, 1.841], [-6.377, -4.552, 1.841], [-3.188, -5.192, 3.682], [-3.188, -7.148, 3.682], [-6.377, -5.192, 3.682], [-6.377, -7.148, 3.682], [-3.188, -10.386, 3.682], [-6.377, -1.955, 3.682], [-6.377, -10.386, 3.682], [-3.188, -1.955, 3.682], [-4.787, -7.793, 4.595], [-4.782, -9.747, 4.595], [-7.967, -7.79, 4.602], [-7.972, -9.744, 4.594], [-1.593, -2.594, 4.603], [-1.595, -4.551, 4.592], [-4.782, -2.593, 4.599], [-4.784, -4.548, 4.588], [-4.787, -5.186, 6.423], [-7.977, -5.188, 6.432], [-1.591, 0.005, 6.441], [-4.785, 0.01, 6.439], [-4.798, -7.143, 6.432], [-4.779, -1.947, 6.436], [-1.59, -1.952, 6.446], [-7.963, -7.146, 6.447], [-6.376, -9.738, 7.336], [-3.197, -4.54, 7.326], [-6.381, -4.542, 7.329], [-3.201, -7.802, 7.321], [-3.189, -9.748, 7.353], [-3.19, -2.591, 7.358], [-6.366, -2.584, 7.364], [-6.371, -7.792, 7.382], [-3.224, -7.116, 9.131], [-6.358, -5.17, 9.169], [-3.235, -5.174, 9.168], [-3.191, 0.022, 9.194], [-3.188, -1.944, 9.206], [-6.345, -1.934, 9.213], [-6.376, 0.02, 9.24], [-6.362, -7.123, 9.272], [-7.959, -9.673, 10.016], [-1.617, -4.518, 10.015], [-8.022, -7.783, 10.038], [-4.795, -9.726, 10.064], [-4.795, -4.52, 10.055], [-1.572, -2.555, 10.119], [-4.738, -7.809, 10.186], [-4.771, -2.604, 10.174], [-7.887, -5.151, 11.813], [-1.884, -0.625, 11.9], [-5.146, -5.316, 12.113], [-7.657, -9.59, 12.221], [-3.038, -7.262, 12.258], [-6.841, -2.89, 12.638], [-4.223, -2.022, 12.607], [-5.125, -8.644, 13.486], [-7.037, -6.635, 13.686], [-2.842, -4.199, 13.74], [-6.39, -0.35, 13.902], [-7.051, -10.21, 14.884], [-4.557, -6.103, 14.877], [-2.046, -1.893, 15.039], [-2.63, -8.186, 15.008], [-6.458, -4.049, 15.136], [-5.834, -1.554, 16.371], [-2.089, -5.702, 16.289], [-4.582, -9.812, 16.328], [-3.933, -3.597, 16.313], [-6.489, -7.724, 16.316], [-8.423, -9.435, 17.638], [-1.436, -3.217, 17.67], [-3.978, -7.35, 17.614], [-3.323, -1.11, 17.582], [-5.874, -5.274, 17.658], [-7.805, -6.971, 18.912], [-0.823, -0.746, 18.981], [-3.351, -4.897, 19.002], [-5.858, -9.041, 18.952], [-5.241, -2.812, 18.994], [-7.177, -4.504, 20.271], [-3.344, -8.719, 20.302], [-2.68, -2.402, 20.361], [-5.267, -6.611, 20.3], [-4.582, -0.318, 20.163]]}}, {"contact_face": "(311)", "contact_strains_percent": [-5.3, -7.0], "area_angstrom2": 49.7, "formula": "Au37Ga49N48", "electron_barrier_eV": 1.43, "hole_barrier_eV": 1.72, "interface_energy_J_per_m2": 1.39, "rough_electron_barriers_at_the_semiconductors_upper_and_lower_faces_from_the_field_in_its_middle_eV": [1.49, 1.38], "k_mesh": [4, 4, 1], "largest_force_eV_per_angstrom": 0.112, "relaxation_settled": true, "thickest_mixed_layer_angstrom": 0.1, "contact_atoms": 37, "contact_atoms_over_3.6_angstrom_from_the_semiconductors": 25, "structure_from_the_learned_potential": {"lattice_angstrom": [[3.188, 5.194, 0.0], [-6.377, 5.194, 0.0], [-0.943, -2.689, 36.569]], "species": ["Au", "Au", "Au", "Au", "Au", "Au", "Au", "Au", "Ga", "Au", "Ga", "Ga", "N", "Ga", "N", "N", "N", "Ga", "N", "Ga", "N", "Ga", "Ga", "Ga", "N", "Ga", "N", "N", "N", "N", "N", "Ga", "Ga", "Ga", "Ga", "N", "Ga", "N", "Ga", "N", "Ga", "N", "Ga", "N", "Ga", "N", "Ga", "N", "Ga", "N", "Ga", "N", "Ga", "N", "Ga", "N", "Ga", "N", "Ga", "N", "Ga", "N", "Ga", "N", "Ga", "N", "Ga", "N", "Ga", "N", "Ga", "N", "Ga", "N", "Ga", "N", "Ga", "N", "Ga", "N", "Ga", "N", "Ga", "Ga", "Ga", "N", "N", "N", "N", "N", "Ga", "Ga", "N", "Ga", "N", "Ga", "N", "Ga", "Ga", "N", "N", "Ga", "N", "Ga", "N", "Ga", "Au", "Au", "Au", "Au", "Au", "Au", "Au", "Au", "Au", "Au", "Au", "Au", "Au", "Au", "Au", "Au", "Au", "Au", "Au", "Au", "Au", "Au", "Au", "Au", "Au", "Au", "Au", "Au"], "cartesian_positions_angstrom": [[1.445, 6.321, -14.424], [-3.15, 6.413, -14.208], [-3.813, 9.067, -14.202], [-2.705, 3.748, -13.97], [-0.009, 3.159, -13.424], [-0.888, 5.564, -12.604], [-5.444, 5.608, -12.565], [-1.967, 8.024, -12.222], [-4.498, 7.825, -11.887], [-1.914, 1.918, -11.849], [-1.579, 5.121, -10.16], [-4.798, 5.182, -10.123], [1.627, 3.306, -10.104], [1.583, 5.257, -10.063], [-1.589, 8.461, -10.06], [-1.603, 3.187, -10.055], [-3.175, 5.841, -9.269], [0.015, 2.613, -9.201], [0.012, 0.664, -9.178], [-0.022, 7.774, -9.19], [-0.038, 5.812, -9.166], [-3.158, 7.8, -9.18], [-3.187, 5.187, -7.378], [-3.186, 10.384, -7.336], [0.01, 3.231, -7.353], [-0.009, 5.18, -7.324], [-3.194, 3.235, -7.351], [-3.191, 8.427, -7.346], [-4.774, 5.832, -6.449], [-1.607, 5.834, -6.442], [1.592, 5.833, -6.437], [-1.594, 2.597, -6.44], [-4.781, 7.788, -6.428], [-1.593, 7.792, -6.427], [-1.598, 5.193, -4.596], [-1.594, 3.237, -4.603], [-4.779, 5.195, -4.598], [-1.595, 8.433, -4.597], [1.595, 5.195, -4.592], [1.594, 3.238, -4.598], [-3.188, 2.599, -3.682], [0.0, 5.836, -3.682], [-3.188, 7.792, -3.682], [-3.188, 5.836, -3.682], [0.0, 2.599, -3.682], [0.0, 0.642, -3.682], [0.0, 5.196, -1.841], [0.0, 3.239, -1.841], [-3.188, 5.196, -1.841], [-3.188, 3.239, -1.841], [0.0, 0.002, -1.841], [-3.188, 8.433, -1.841], [-1.594, 2.599, -0.92], [1.594, 5.836, -0.92], [-1.594, 7.792, -0.92], [-1.594, 5.836, -0.92], [1.594, 2.599, -0.92], [-4.783, 5.836, -0.92], [1.594, 5.196, 0.92], [1.594, 3.239, 0.92], [-1.594, 5.196, 0.92], [-1.594, 3.239, 0.92], [-4.783, 5.196, 0.92], [-1.594, 8.433, 0.92], [0.0, 2.599, 1.841], [0.0, 0.642, 1.841], [-3.188, 2.599, 1.841], [0.0, 5.836, 1.841], [-3.188, 7.792, 1.841], [-3.188, 5.836, 1.841], [0.0, 0.002, 3.682], [-3.188, 8.433, 3.682], [0.0, 5.196, 3.682], [0.0, 3.239, 3.682], [-3.188, 5.196, 3.682], [-3.188, 3.239, 3.682], [1.596, 2.597, 4.592], [-4.781, 5.834, 4.598], [-1.597, 2.601, 4.596], [1.594, 5.839, 4.592], [-1.591, 7.793, 4.6], [-1.597, 5.837, 4.6], [1.594, 5.2, 6.428], [-4.778, 5.197, 6.437], [-1.601, 5.208, 6.443], [1.598, 3.242, 6.432], [-1.601, 3.25, 6.436], [-1.585, 8.433, 6.448], [0.001, 0.647, 7.333], [0.003, 5.849, 7.338], [-0.005, 2.595, 7.319], [-3.185, 7.784, 7.338], [-3.198, 5.829, 7.378], [0.011, 7.802, 7.371], [-0.026, 3.246, 9.156], [-0.007, 5.193, 9.174], [-3.17, 8.472, 9.174], [-3.175, 10.424, 9.187], [-3.203, 5.209, 9.26], [-3.16, 3.254, 9.26], [-1.585, 5.878, 10.019], [-4.789, 7.832, 10.024], [1.585, 5.794, 10.075], [-1.594, 7.79, 10.074], [-4.8, 5.924, 10.093], [-1.568, 2.536, 10.141], [1.698, 4.517, 11.876], [-1.37, 5.441, 12.116], [-5.234, 5.636, 12.264], [-0.515, 2.829, 12.432], [-1.982, 8.113, 12.536], [0.397, 7.398, 13.748], [-4.436, 7.911, 13.874], [-3.215, 5.018, 14.109], [-0.433, 4.823, 14.588], [-2.74, 9.934, 14.847], [-0.449, 2.11, 15.272], [-1.922, 7.229, 15.326], [1.404, 3.982, 16.524], [0.485, 6.523, 16.682], [-3.481, 3.934, 16.666], [-4.339, 6.518, 16.521], [-0.25, 0.671, 17.994], [-1.015, 3.285, 17.974], [-1.896, 5.852, 17.999], [-2.701, 8.445, 18.019], [1.352, 2.573, 19.477], [0.503, 5.159, 19.417], [-0.279, 7.781, 19.39], [-4.205, 5.201, 19.417], [-3.352, 9.675, 20.736], [-1.107, 1.864, 20.71], [-1.867, 4.482, 20.868], [-2.549, 7.11, 20.918]]}, "structure_relaxed_in_r2scan": {"lattice_angstrom": [[3.188, 5.194, 0.0], [-6.377, 5.194, 0.0], [-0.978, -2.693, 36.646]], "species": ["Au", "Au", "Au", "Au", "Au", "Au", "Au", "Au", "Ga", "Au", "Ga", "Ga", "N", "Ga", "N", "N", "N", "Ga", "N", "Ga", "N", "Ga", "Ga", "Ga", "N", "Ga", "N", "N", "N", "N", "N", "Ga", "Ga", "Ga", "Ga", "N", "Ga", "N", "Ga", "N", "Ga", "N", "Ga", "N", "Ga", "N", "Ga", "N", "Ga", "N", "Ga", "N", "Ga", "N", "Ga", "N", "Ga", "N", "Ga", "N", "Ga", "N", "Ga", "N", "Ga", "N", "Ga", "N", "Ga", "N", "Ga", "N", "Ga", "N", "Ga", "N", "Ga", "N", "Ga", "N", "Ga", "N", "Ga", "Ga", "Ga", "N", "N", "N", "N", "N", "Ga", "Ga", "N", "Ga", "N", "Ga", "N", "Ga", "Ga", "N", "N", "Ga", "N", "Ga", "N", "Ga", "Au", "Au", "Au", "Au", "Au", "Au", "Au", "Au", "Au", "Au", "Au", "Au", "Au", "Au", "Au", "Au", "Au", "Au", "Au", "Au", "Au", "Au", "Au", "Au", "Au", "Au", "Au", "Au"], "cartesian_positions_angstrom": [[1.423, 6.308, -14.406], [-3.064, 6.429, -14.236], [-3.743, 9.081, -14.186], [-2.736, 3.735, -13.884], [0.017, 3.155, -13.518], [-0.839, 5.522, -12.563], [-5.35, 5.577, -12.569], [-1.958, 7.958, -12.176], [-4.506, 7.823, -11.903], [-1.851, 1.945, -11.838], [-1.583, 5.132, -10.175], [-4.805, 5.194, -10.139], [1.61, 3.318, -10.115], [1.572, 5.267, -10.064], [-1.602, 8.48, -10.03], [-1.616, 3.203, -10.023], [-3.181, 5.849, -9.262], [0.002, 2.624, -9.204], [0.003, 0.674, -9.176], [-0.034, 7.785, -9.186], [-0.043, 5.823, -9.156], [-3.171, 7.809, -9.186], [-3.19, 5.191, -7.39], [-3.191, 10.389, -7.346], [0.008, 3.238, -7.341], [-0.013, 5.187, -7.329], [-3.2, 3.242, -7.333], [-3.2, 8.433, -7.337], [-4.777, 5.834, -6.448], [-1.612, 5.838, -6.438], [1.59, 5.838, -6.432], [-1.598, 2.601, -6.441], [-4.786, 7.789, -6.429], [-1.6, 7.795, -6.429], [-1.599, 5.194, -4.6], [-1.593, 3.239, -4.596], [-4.78, 5.195, -4.603], [-1.597, 8.434, -4.59], [1.594, 5.195, -4.596], [1.594, 3.239, -4.59], [-3.188, 2.599, -3.682], [0.0, 5.836, -3.682], [-3.188, 7.792, -3.682], [-3.188, 5.836, -3.682], [0.0, 2.599, -3.682], [0.0, 0.642, -3.682], [0.0, 5.196, -1.841], [0.0, 3.239, -1.841], [-3.188, 5.196, -1.841], [-3.188, 3.239, -1.841], [0.0, 0.002, -1.841], [-3.188, 8.433, -1.841], [-1.594, 2.599, -0.92], [1.594, 5.836, -0.92], [-1.594, 7.792, -0.92], [-1.594, 5.836, -0.92], [1.594, 2.599, -0.92], [-4.783, 5.836, -0.92], [1.594, 5.196, 0.92], [1.594, 3.239, 0.92], [-1.594, 5.196, 0.92], [-1.594, 3.239, 0.92], [-4.783, 5.196, 0.92], [-1.594, 8.433, 0.92], [0.0, 2.599, 1.841], [0.0, 0.642, 1.841], [-3.188, 2.599, 1.841], [0.0, 5.836, 1.841], [-3.188, 7.792, 1.841], [-3.188, 5.836, 1.841], [0.0, 0.002, 3.682], [-3.188, 8.433, 3.682], [0.0, 5.196, 3.682], [0.0, 3.239, 3.682], [-3.188, 5.196, 3.682], [-3.188, 3.239, 3.682], [1.595, 2.594, 4.596], [-4.781, 5.832, 4.592], [-1.598, 2.598, 4.6], [1.594, 5.838, 4.586], [-1.591, 7.79, 4.605], [-1.597, 5.835, 4.595], [1.595, 5.193, 6.427], [-4.778, 5.19, 6.436], [-1.6, 5.2, 6.443], [1.598, 3.236, 6.432], [-1.602, 3.243, 6.438], [-1.585, 8.426, 6.451], [0.002, 0.639, 7.32], [0.004, 5.841, 7.325], [-0.005, 2.584, 7.328], [-3.188, 7.774, 7.347], [-3.196, 5.821, 7.365], [0.011, 7.791, 7.382], [-0.026, 3.233, 9.158], [0.0, 5.178, 9.169], [-3.176, 8.46, 9.178], [-3.179, 10.416, 9.186], [-3.204, 5.196, 9.256], [-3.165, 3.242, 9.266], [-1.58, 5.865, 9.983], [-4.796, 7.826, 10.051], [1.584, 5.792, 10.044], [-1.601, 7.764, 10.071], [-4.798, 5.919, 10.055], [-1.571, 2.52, 10.158], [1.723, 4.522, 11.887], [-1.403, 5.446, 12.083], [-5.179, 5.664, 12.23], [-0.49, 2.832, 12.417], [-1.972, 8.132, 12.52], [0.41, 7.366, 13.696], [-4.428, 7.88, 13.862], [-3.187, 4.972, 14.134], [-0.446, 4.839, 14.576], [-2.739, 9.968, 14.756], [-0.466, 2.133, 15.273], [-1.911, 7.246, 15.29], [1.455, 4.024, 16.434], [0.486, 6.549, 16.68], [-3.55, 3.945, 16.708], [-4.356, 6.538, 16.471], [-0.224, 0.682, 18.022], [-0.978, 3.295, 17.909], [-1.9, 5.853, 17.973], [-2.768, 8.422, 18.044], [1.33, 2.586, 19.625], [0.492, 5.167, 19.4], [-0.299, 7.801, 19.371], [-4.17, 5.237, 19.433], [-3.334, 9.73, 20.716], [-1.165, 1.894, 20.704], [-1.848, 4.528, 20.866], [-2.519, 7.161, 20.966]]}}], "notes_on_the_results": {"notes": ["the search could add or remove atoms at the chemical potentials given, as if from a reservoir, and the interface energy includes what that gained; had the two crystals been their only source, with pure elements left over, the same cells would give 1.56 J/m², or less if those elements reacted in turn"]}, "run_times": ["structure search with the learned potential PET-MAD, 3 runs (134 to 180 atoms): 609 to 1,186 s each on 16 vCPUs (AMD EPYC).", "r²SCAN relaxation in our DFT code, 3 runs (134 to 180 atoms): 104 to 248 s each on 16 vCPUs (AMD EPYC).", "r²SCAN single point in our DFT code (180 atoms): 1,233 s on 16 vCPUs (AMD EPYC).", "r²SCAN single point in our DFT code, 2 runs (134 to 177 atoms): 184 to 459 s each on 16 vCPUs (AMD EPYC)."]}